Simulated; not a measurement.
{"title": "SiHCl₃(g) → SiHCl₂* + Cl*, at two bonded surface atoms (bare Si and bare C) on otherwise H-covered 4H-SiC(11-20)", "sort": "dissociative adsorption", "process": "epitaxy on 4H-SiC from the vapour, or its doping, pretreatment or contamination", "equation": "SiHCl₃(g) → SiHCl₂* + Cl*", "surface": "H-covered 4H-SiC(11-20): the unreconstructed a-plane. Each dangling bond bears H, except at the reacting site. The site is two bonded surface atoms (Si and C), which are bare. What it costs to uncover a site isn't counted. In the equation, * marks a group on the surface.", "molecules": ["trichlorosilane"], "series": [{"series": "dissociative adsorption, as the face changes (reaction: SiHCl₃(g) → SiHCl₂* + Cl*; crystal: 4H-SiC; cover of the other sites: H)", "what_changes": "the face", "here": "(11-20), at two bonded surface atoms (bare Si and bare C)"}, {"series": "dissociative adsorption, as the reaction changes (crystal: 4H-SiC; face: (11-20); cover of the other sites: H; at two bonded surface atoms (bare Si and bare C))", "what_changes": "the reaction", "here": "SiHCl₃(g) → SiHCl₂* + Cl*"}], "method": {"slab": "The slab has 5 atomic layers, and was built at the bulk's r²SCAN+rVV10 lattice constants. Its lowest layer is held, as is the underside's ending of H. The top's reconstruction and cover were chosen, and weren't tested against others. For this record DFT relaxed all but the 32 held atoms of the slab's 110 (Si₄₀C₄₀H₃₀), in a periodic cell of 10.65 by 10.07 Å at 90° (1.07 nm²) that is 25 Å high.", "dft": "Plane-wave PAW DFT in our DFT code, with a cutoff of 510 eV (around which the plane waves fade out), a 2×2 mesh of k-points shifted from Γ by 0.5 and 0.5 of a step, Gaussian smearing of 0.02 eV and a dipole correction. Each gas is one molecule in a box, at the same cutoff. Structures were converged on r²SCAN+rVV10's own forces, to 0.03 eV/Å unless a doubt says otherwise, by our optimiser, in which a learned potential only chooses the next point. Each energy is then a single point with a search for lower electronic states, magnetic ones included. The values in HSE06-D3(BJ), rev-vdW-DF2, RPBE and ωB97M-V are such single points on r²SCAN+rVV10's structures, and not those methods' own minima or saddles. RPBE has no dispersion term, so can put a state that dispersion binds, as it does a large adsorbed molecule, far too high.", "search": "Paths were searched with the potential PET-MAD (PET-MAD-S 1.6, learned from r²SCAN without spin), with D3(BJ) added. From 2 choices of reacting atoms it relaxed 95 poses with the bonds half made, tried to climb from 2 of them to saddles, and drove the bonds from 10 other starts, and found 5 paths, repeats included. The choices were of these sorts: SiHCl₂ goes to the Si atom and Cl to the C atom; SiHCl₂ goes to the C atom and Cl to the Si atom. One of the lowest paths was then tried in DFT. Each saddle has a negative curvature in DFT, and was followed down on both sides. A lower path, or another reaction altogether, may exist. Any barrier between the gas and the path's start wasn't searched for in DFT.", "zero_point_terms": "They are harmonic, from the vibrations of 16 atoms at and around the reacting bonds, with all the others held. Each is for r²SCAN+rVV10's own states, and needn't suit a method whose value is between others.", "warnings": "The optimiser's points go through the program's interface for dynamics, which can warn of a trajectory's energy whenever the search jumps to an unrelated structure. A real change of electronic state at a given structure shows against its single point, and is then listed as a doubt."}, "known_errors": ["This sort of step missed our check against measurements. Against 3 measured activation energies of hydrides' and HCl's sticking on Si(001) and Ge(001), with zero-point terms added and the lowest of our mechanisms for each, r²SCAN+rVV10 was off by 0.33 eV on average (98% of their mean size), and too low in each. On the same structures the error was 0.26 eV (77%) in HSE06-D3(BJ), 0.21 eV (62%) in rev-vdW-DF2, 0.19 eV (57%) in RPBE. An apparent activation energy of sticking is only a rough measure of the saddle's energy from the gas.", "In 94 random steps of this kind, a second search with two to four times the tries found a path more than 0.1 eV lower, or one with no barrier, in 6, where barriers averaged 1.0 eV. Six slower ones hadn't ended, and neither search can find a mechanism that wasn't among its routes.", "On our structures, mostly of non-metals, VASP's single points repeated 133 of r²SCAN+rVV10's barriers to 0.008 eV on average (1% of their mean size), and 159 reaction energies to 0.012 eV (1%). A finer k-mesh moved such values by under 0.01 eV on average (under 1%), and by 0.17 eV at most.", "Energies are electronic ones, extrapolated to no smearing, with no zero-point, thermal or entropy terms and no spin–orbit coupling. They hold for this slab and coverage, and the slab's size wasn't varied for this case."], "reacting_bonds": {"site_and_mechanism": "SiHCl₂ goes to the C atom and Cl to the Si atom", "bonds_to_form": ["Si111–C8", "Cl112–Si9"], "bonds_to_break": ["Si111–Cl112"]}, "outcome": "One saddle was found on the path.", "values": [{"quantity": "barrier", "definition": "The energy of the saddle less that of the path's start.", "eV": {"r²SCAN+rVV10": 0.09, "HSE06-D3(BJ)": 0.0, "rev-vdW-DF2": 0.08, "RPBE": 0.32, "ωB97M-V": 0.1}, "agreement": "The slab's 4 methods with dispersion span 0.10 eV.", "zero_point_term_to_add_eV": {"r²SCAN+rVV10": 0.0}}, {"quantity": "saddle's energy from the gas", "definition": "The energy of the saddle less that of the reactants apart. It's negative where the saddle lies below the gas's level.", "eV": {"r²SCAN+rVV10": -0.41, "HSE06-D3(BJ)": -0.7, "rev-vdW-DF2": -0.4, "RPBE": 0.6, "ωB97M-V": -0.54}, "agreement": "The slab's 4 methods with dispersion agree on the sign, and span 0.30 eV, or 73% of r²SCAN+rVV10's value. RPBE, without dispersion, has the opposite sign to r²SCAN+rVV10.", "zero_point_term_to_add_eV": {"r²SCAN+rVV10": 0.02}}, {"quantity": "reverse barrier", "definition": "The energy of the saddle less that of the path's end.", "eV": {"r²SCAN+rVV10": 1.99, "HSE06-D3(BJ)": 2.11, "rev-vdW-DF2": 1.86, "RPBE": 1.5, "ωB97M-V": 2.12}, "agreement": "The slab's 4 methods with dispersion span 0.26 eV, or 13% of r²SCAN+rVV10's value.", "zero_point_term_to_add_eV": {"r²SCAN+rVV10": -0.06}}, {"quantity": "largest rise", "definition": "Each method's own largest rise from one state to a later one, between the reactants and the products, among the states that it calculated. In r²SCAN+rVV10 it's from the path's start to the saddle.", "eV": {"r²SCAN+rVV10": 0.09, "HSE06-D3(BJ)": 0.0, "rev-vdW-DF2": 0.08, "RPBE": 0.6, "ωB97M-V": 0.1}, "agreement": "The slab's 4 methods with dispersion span 0.10 eV.", "zero_point_term_to_add_eV": {"r²SCAN+rVV10": 0.0}}, {"quantity": "adsorption energy", "definition": "The energy of the path's start less that of the reactants apart. It's negative where the gas binds, before it reacts. Only places near the reacting sites were searched.", "eV": {"r²SCAN+rVV10": -0.5, "HSE06-D3(BJ)": -0.71, "rev-vdW-DF2": -0.48, "RPBE": 0.28, "ωB97M-V": -0.64}, "agreement": "The slab's 4 methods with dispersion agree on the sign, and span 0.23 eV, or 46% of r²SCAN+rVV10's value. RPBE, without dispersion, has the opposite sign to r²SCAN+rVV10.", "zero_point_term_to_add_eV": {"r²SCAN+rVV10": 0.02}}, {"quantity": "reaction energy", "definition": "The energy of the path's end less that of the reactants apart. It's negative where the step releases energy. The product is the minimum in which this path ends, and may not be the lowest.", "eV": {"r²SCAN+rVV10": -2.41, "HSE06-D3(BJ)": -2.81, "rev-vdW-DF2": -2.26, "RPBE": -0.9, "ωB97M-V": -2.66}, "agreement": "The slab's 4 methods with dispersion agree on the sign, and span 0.55 eV, or 23% of r²SCAN+rVV10's value. RPBE, without dispersion, has the same sign as r²SCAN+rVV10.", "zero_point_term_to_add_eV": {"r²SCAN+rVV10": 0.08}}], "rate_constants": {"about": "log₁₀ of rates in s⁻¹ over one saddle at one site, by harmonic transition-state theory. Each takes its method's energies, and r²SCAN+rVV10's quantum vibrations of the atoms that the zero-point terms cover, with those under 50 cm⁻¹ raised to that. The spread is that of the methods with dispersion. It isn't the whole error, since tunnelling, other paths, anharmonic motion and the other atoms' entropy are left out. None is given where a barrier is too low for the theory, or from a molecule that the method binds by under 3kT. They haven't been checked against measurements, and aren't rates of growth or etching.", "tables": [{"of": "From the gas over the saddle. It's for a free site and an ideal gas at 1 Torr, and holds while adsorbed molecules mostly desorb again. None is given where they would mostly fill the site.", "rates": [{"celsius": 1100, "log10_per_second": {"r²SCAN+rVV10": 2.2, "HSE06-D3(BJ)": 3.3, "rev-vdW-DF2": 2.2, "RPBE": -1.5, "ωB97M-V": 2.7}, "spread_in_decades": 1.1}, {"celsius": 1350, "log10_per_second": {"r²SCAN+rVV10": 2.1, "HSE06-D3(BJ)": 3.0, "rev-vdW-DF2": 2.1, "RPBE": -1.0, "ωB97M-V": 2.5}, "spread_in_decades": 0.9}, {"celsius": 1600, "log10_per_second": {"r²SCAN+rVV10": 2.1, "HSE06-D3(BJ)": 2.9, "rev-vdW-DF2": 2.0, "RPBE": -0.6, "ωB97M-V": 2.4}, "spread_in_decades": 0.9}]}, {"of": "From the path's start over the saddle. The molecule can desorb instead, so this doesn't rank gases by how readily they react.", "rates": [{"celsius": 1100, "log10_per_second": {"r²SCAN+rVV10": 11.4, "HSE06-D3(BJ)": null, "rev-vdW-DF2": 11.4, "RPBE": null, "ωB97M-V": 11.3}}, {"celsius": 1350, "log10_per_second": {"r²SCAN+rVV10": 11.4, "HSE06-D3(BJ)": null, "rev-vdW-DF2": 11.5, "RPBE": null, "ωB97M-V": 11.4}}, {"celsius": 1600, "log10_per_second": {"r²SCAN+rVV10": 11.5, "HSE06-D3(BJ)": null, "rev-vdW-DF2": null, "RPBE": null, "ωB97M-V": 11.4}}]}, {"of": "Backwards from the path's end over the saddle.", "rates": [{"celsius": 1100, "log10_per_second": {"r²SCAN+rVV10": 6.6, "HSE06-D3(BJ)": 6.1, "rev-vdW-DF2": 7.1, "RPBE": 8.4, "ωB97M-V": 6.1}, "spread_in_decades": 1.0}, {"celsius": 1350, "log10_per_second": {"r²SCAN+rVV10": 7.7, "HSE06-D3(BJ)": 7.3, "rev-vdW-DF2": 8.1, "RPBE": 9.2, "ωB97M-V": 7.3}, "spread_in_decades": 0.8}, {"celsius": 1600, "log10_per_second": {"r²SCAN+rVV10": 8.5, "HSE06-D3(BJ)": 8.2, "rev-vdW-DF2": 8.9, "RPBE": 9.8, "ωB97M-V": 8.2}, "spread_in_decades": 0.7}]}]}, "states": {"about": "All of these are r²SCAN+rVV10's, unless a key names another method. An atom's number is its place in the cell, and a bonded neighbour is any atom within about 1.3 times the sum of the covalent radii, which at a saddle can be a mere contact. Energies count from the surface before the step, with any arriving gas far away. An imaginary wavenumber is from DFT's curvature along a direction that the optimiser's model gave, so its size is a lower limit. Stiff vibrations are the harmonic ones above 1300 cm⁻¹, of the atoms around the reacting bonds alone. A slab's gap and edges are those of the whole thin slab at its k-points, surface states and underside included, so they aren't the material's own. Those points omit Γ, so they can overstate even the slab's gap, and serve only to compare states. Where a molecule has no bound empty level, its LUMO is a state of its box. The dipole is the whole cell's, and is positive where its positive end is on top.", "in_order": [{"state": "the surface before the step", "is": "a minimum", "stiff_vibrations_per_cm": [2137, 2199, 3047], "bonded_neighbours_Å": {"C8": "Si9 1.73, Si6 1.82, Si26 1.84", "Si9": "C8 1.73, C11 1.83, C23 1.83"}, "bader_charges_e": {"C8": -2.76, "Si9": 2.71}, "gap_eV": {"r²SCAN+rVV10": 2.04, "HSE06-D3(BJ)": 2.71}, "band_edges_from_the_vacuum_eV": {"r²SCAN+rVV10": {"highest_filled": -5.06, "lowest_empty": -3.02}, "HSE06-D3(BJ)": {"highest_filled": -5.43, "lowest_empty": -2.73}}, "dipole_e_Å": -0.06}, {"state": "the arriving gas", "is": "a molecule of SiHCl₃", "lengths_Å": {"Si111–Cl112": 2.03}, "stiff_vibrations_per_cm": [2303], "bonded_neighbours_Å": {"Si111": "H115 1.47, Cl114 2.03, Cl112 2.03, Cl113 2.03", "Cl112": "Si111 2.03"}, "bader_charges_e": {"Si111": 2.97, "Cl112": -0.77}, "homo_lumo_gap_eV": {"r²SCAN+rVV10": 7.45, "HSE06-D3(BJ)": 8.21}}, {"state": "the path's start", "is": "a minimum", "energy_eV": -0.5, "lengths_Å": {"Si111–C8": 3.53, "Cl112–Si9": 2.87, "Si111–Cl112": 2.08}, "stiff_vibrations_per_cm": [2148, 2188, 2339, 3049], "bonded_neighbours_Å": {"C8": "Si9 1.74, Si6 1.82, Si26 1.84", "Si9": "C8 1.74, C11 1.83, C23 1.83", "Si111": "H115 1.46, Cl114 2.02, Cl113 2.03, Cl112 2.08", "Cl112": "Si111 2.08"}, "bader_charges_e": {"C8": -2.78, "Si9": 2.75, "Si111": 2.94, "Cl112": -0.77, "sum over the atoms from the gas": 0.0}, "gap_eV": {"r²SCAN+rVV10": 2.4, "HSE06-D3(BJ)": 3.04}, "dipole_e_Å": 0.0}, {"state": "the saddle", "is": "a saddle", "energy_eV": -0.41, "lengths_Å": {"Si111–C8": 2.85, "Cl112–Si9": 2.39, "Si111–Cl112": 2.19}, "angles_deg": {"Cl112–Si111–C8": 74, "Si111–Cl112–Si9": 91}, "imaginary_wavenumber_per_cm": 76, "stiff_vibrations_per_cm": [2159, 2192, 2329, 3049], "bonded_neighbours_Å": {"C8": "Si9 1.77, Si6 1.83, Si26 1.86", "Si9": "C8 1.77, C11 1.84, C23 1.85, Cl112 2.39", "Si111": "H115 1.46, Cl114 2.03, Cl113 2.07, Cl112 2.19", "Cl112": "Si111 2.19, Si9 2.39"}, "bader_charges_e": {"C8": -2.74, "Si9": 2.84, "Si111": 2.83, "Cl112": -0.78, "sum over the atoms from the gas": -0.12}, "gap_eV": {"r²SCAN+rVV10": 2.96, "HSE06-D3(BJ)": 3.6}, "dipole_e_Å": -0.17}, {"state": "the path's end", "is": "a minimum", "energy_eV": -2.41, "lengths_Å": {"Si111–C8": 1.93, "Cl112–Si9": 2.09, "Si111–Cl112": 3.41}, "stiff_vibrations_per_cm": [2217, 2273, 2361, 3044], "bonded_neighbours_Å": {"C8": "Si9 1.88, Si6 1.92, Si111 1.93, Si26 1.96", "Si9": "C11 1.86, C23 1.87, C8 1.88, Cl112 2.09", "Si111": "H115 1.45, C8 1.93, Cl114 2.07, Cl113 2.08", "Cl112": "Si9 2.09"}, "bader_charges_e": {"C8": -2.81, "Si9": 2.91, "Si111": 2.87, "Cl112": -0.78, "sum over the atoms from the gas": -0.14}, "gap_eV": {"r²SCAN+rVV10": 3.88, "HSE06-D3(BJ)": 4.49}, "dipole_e_Å": -0.43}]}, "structures": {"about": "Positions in Å of the reacting groups and the atoms that hold them, with the vacuum along +z. The slab is periodic in its plane, so two bonded atoms may be printed a cell apart. The minima and saddles are r²SCAN+rVV10's.", "the path's start": "Si6 6.22 2.57 13.33; C8 6.21 4.39 13.34; Si9 4.64 5.10 13.11; C11 4.47 6.91 13.31; C23 3.53 4.39 11.84; Si26 7.11 5.03 11.86; Si111 5.40 4.92 16.74; Cl112 3.65 4.43 15.72; Cl113 4.78 5.62 18.54; Cl114 6.55 3.29 17.02; H115 6.09 5.97 16.00", "the saddle": "Si6 6.21 2.56 13.32; C8 6.21 4.39 13.38; Si9 4.60 5.08 13.18; C11 4.47 6.92 13.31; C23 3.53 4.40 11.84; Si26 7.11 5.03 11.88; Si111 5.86 4.78 16.19; Cl112 3.86 4.46 15.37; Cl113 5.16 5.21 18.09; Cl114 7.02 3.15 16.52; H115 6.48 6.02 15.76", "the path's end": "Si6 6.21 2.53 13.37; C8 6.22 4.44 13.51; Si9 4.45 5.07 13.35; C11 4.45 6.93 13.31; C23 3.58 4.41 11.84; Si26 7.11 5.05 11.88; Si111 6.87 4.95 15.26; Cl112 3.50 4.44 15.11; Cl113 5.70 6.09 16.55; Cl114 7.24 3.26 16.39; H115 8.09 5.73 15.31"}, "run_times": ["relaxations with the learned potential PET-MAD and D3(BJ) (110 atoms): 23 s on 8 vCPUs (AMD EPYC).", "search for the step's paths with the learned potential PET-MAD and D3(BJ) (115 atoms): 1,689 s on 16 vCPUs (Intel Xeon).", "r²SCAN+rVV10 relaxation in our DFT code, with the learned potential PET-MAD choosing the steps, 2 runs (110 to 115 atoms): 69 to 72 s each on 16 vCPUs (AMD EPYC, Intel Xeon).", "r²SCAN+rVV10 single point in our DFT code, with a search for lower electronic states, 5 runs (110 to 115 atoms): 53 to 173 s each on 16 vCPUs (AMD EPYC, Intel Xeon).", "r²SCAN+rVV10 relaxation of a molecule in our DFT code, with the learned potential PET-MAD choosing the steps (5 atoms): 15 s on 8 vCPUs (AMD EPYC).", "r²SCAN+rVV10 single point of a molecule in our DFT code, with a search for lower electronic states (5 atoms): 18 s on 8 vCPUs (AMD EPYC).", "r²SCAN+rVV10 search for saddles and their ends in our DFT code, with the learned potential PET-MAD choosing the steps (115 atoms): 239 s on 16 vCPUs (AMD EPYC).", "rev-vdW-DF2 single point of a molecule in our DFT code, with a search for lower electronic states (5 atoms): 12 s on 8 vCPUs (AMD EPYC).", "RPBE single point of a molecule in our DFT code, with a search for lower electronic states (5 atoms): 7 s on 8 vCPUs (AMD EPYC).", "HSE06-D3(BJ) single point of a molecule in our DFT code, with a search for lower electronic states (5 atoms): 16 s on 8 vCPUs (AMD EPYC).", "ωB97M-V single point of a molecule in our DFT code, with a search for lower electronic states (5 atoms): 86 s on 8 vCPUs (AMD EPYC).", "rev-vdW-DF2 single point in our DFT code, with a search for lower electronic states (110 atoms): 36 s on 16 vCPUs (AMD EPYC).", "RPBE single point in our DFT code, with a search for lower electronic states (110 atoms): 43 s on 16 vCPUs (AMD EPYC).", "HSE06-D3(BJ) single point in our DFT code, with a search for lower electronic states (110 atoms): 262 s on 16 vCPUs (AMD EPYC).", "ωB97M-V single point in our DFT code, with a search for lower electronic states (110 atoms): 1,570 s on 16 vCPUs (AMD EPYC).", "rev-vdW-DF2 single points on 3 structures in our DFT code, with a search for lower electronic states (115 atoms): 258 s on 16 vCPUs (Intel Xeon).", "RPBE single points on 3 structures in our DFT code, with a search for lower electronic states (115 atoms): 153 s on 16 vCPUs (Intel Xeon 6975P-C).", "HSE06-D3(BJ) single points on 3 structures in our DFT code, with a search for lower electronic states (115 atoms): 901 s on 16 vCPUs (AMD EPYC).", "ωB97M-V single points on 3 structures in our DFT code, with a search for lower electronic states (115 atoms): 6,860 s on 16 vCPUs (Intel Xeon).", "r²SCAN+rVV10 force constants by finite differences in our DFT code, 4 runs (110 to 115 atoms): 827 to 1,501 s each on 16 vCPUs (Intel Xeon).", "r²SCAN+rVV10 force constants by finite differences in our DFT code (5 atoms): 65 s on 8 vCPUs (AMD EPYC)."]}